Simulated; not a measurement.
{"formula": "RbAuBr6", "space_group": "P-1", "property": "relaxed structure and formation energy", "method": {"name": "r²SCAN+rVV10", "program": "dft"}, "notes": ["A learned potential took the relaxation's first steps, and DFT finished it. No distortion of lower symmetry was looked for, except any that an order of spins or orbitals brings, so the crystal may be unstable against one.", "The values with spin–orbit coupling rest on a further run, with no atom moved. All the others leave it out.", "The hull is built from a list of measured and predicted phases of these elements, in the same method. Most of those were relaxed by a learned potential and then loosely by DFT, which in a few left the potential's cell as it was.", "In our tests the cohesive energies of 22 transition metals missed by 0.4 eV per atom on average, and a compound carries its elements' errors in proportion.", "A label such as Br1 counts that element's sites, in the structure's order.", "The formation energy is relative to bcc Rb, fcc Au and solid Br₂.", "Our list of phases has no other structure of this formula, so none was compared.", "In our tests on compounds of Rh, Ir, Pd, Pt or Au with oxygen or a halogen, the gap in r²SCAN+rVV10 was typically 30 to 50% narrower than HSE06's, which may itself be too wide."], "structure": {"cell": {"a": 5.228, "b": 7.036, "c": 7.678, "alpha": 99.34, "beta": 94.42, "gamma": 107.73}, "sites": [["Rb", "1a", 0, 0, 0], ["Au", "1f", 0.5, 0, 0.5], ["Br", "2i", 0.2057, 0.5699, 0.1041], ["Br", "2i", 0.2793, 0.2366, 0.6384], ["Br", "2i", 0.3891, 0.7965, 0.7301]], "relaxed_in": "r²SCAN+rVV10", "before_relaxation": {"source": "a guess, made by putting other elements into another crystal's structure, and relaxing or resizing it with learned potentials", "space_group": "P-1", "cell": {"a": 5.267, "b": 7.315, "c": 7.842, "alpha": 98.16, "beta": 92.92, "gamma": 107.63}, "sites": [["Rb", "1a", 0, 0, 0], ["Au", "1f", 0.5, 0, 0.5], ["Br", "2i", 0.1965, 0.5716, 0.1003], ["Br", "2i", 0.3007, 0.2351, 0.6477], ["Br", "2i", 0.4035, 0.8054, 0.7339]]}}, "values": {"formation_energy_eV_per_atom": -0.634, "energy_above_hull_meV_per_atom": 7, "cohesive_energy_eV_per_atom": 2.33, "band_gap_eV": 1.3, "gap_is_direct": false, "least_direct_gap_eV": 1.51, "density_g_per_cm3": 4.81, "volume_Å3_per_atom": 32.87, "magnetic_order": "none", "formation_energy_with_spin_orbit_eV_per_atom": -0.635, "band_gap_with_spin_orbit_eV": 1.29, "least_direct_gap_with_spin_orbit_eV": 1.45, "dimensions_of_bonding": 3, "is_polar": false, "nearest_neighbours_Å": {"Br–Br": 2.41, "Au–Br": 2.45, "Rb–Br": 3.43}, "neighbours": {"Rb": "10 Br at 3.43 to 3.75 Å", "Au": "4 Br at 2.45 Å [AuBr₄ square]", "Br1": "1 Br at 2.41 Å and 2 Rb at 3.69 and 3.75 Å", "Br2": "1 Au at 2.45 Å and 1 Rb at 3.64 Å", "Br3": "1 Au at 2.45 Å and 2 Rb at 3.43 and 3.46 Å"}, "lowest_mixture_of_other_formulas": [{"formula": "RbAuBr4", "space_group": "P2_1/c", "share_of_atoms": 0.75, "formation_energy_eV_per_atom": -0.855, "structure_is_from": "the Materials Project"}, {"formula": "Br2", "share_of_atoms": 0.25}], "energy_above_that_mixture_meV_per_atom": 7}, "notes_on_the_results": {"notes": ["No moments survive from a start with parallel spins.", "The band gap is indirect, from the zone-boundary point k = (0.5, 0, −0.5) to a point near k = (−0.1, 0.48, 0.35). The least direct gap lies at the zone-boundary point k = (0.5, −0.5, 0). Here k is in the reciprocal axes of the conventional cell."], "on_the_method": {"known_error": "On compounds with a large volume per atom in our tests, it missed measured formation enthalpies by 0.06 eV per atom and volumes by 1.7% on average. Its competing phases and elements may have used any of our builds. Put on one zero, their energies agreed within 0.13 meV per atom in nine of ten, but about one magnetic run in fifty ended in another state."}}, "run_times": {"relaxation_and_ground_state": ["The learned potential PET-MAD, first guess at the structure, which DFT may not use (8 atoms): 17 s on 4 vCPUs (Intel Xeon).", "r²SCAN+rVV10 single point, 2 runs (8 atoms): 5 s (45 k-points, spin-polarised) and 5 s (160 k-points) on 16 vCPUs (AMD EPYC).", "r²SCAN+rVV10 single point (8 atoms, 24 k-points): 6 s on 4 vCPUs (AMD EPYC).", "r²SCAN+rVV10 relaxation (8 atoms, 45 k-points, 11 steps): 10 s on 16 vCPUs (AMD EPYC).", "r²SCAN+rVV10 single point with band energies, 2 runs (8 atoms, 45 k-points): 5 s (bands at 51 k-points) and 6 s (bands at 156 k-points) on 16 vCPUs (AMD EPYC).", "r²SCAN+rVV10 single point with band energies (8 atoms, 45 k-points, bands at 15 k-points): 11 s on 4 vCPUs (AMD EPYC).", "r²SCAN+rVV10+SOC single point with band energies (8 atoms, 24 k-points, bands at 13 k-points): 8 s on 16 vCPUs (Intel Xeon).", "Together these used 13 vCPU-minutes."]}}